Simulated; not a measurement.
{"film": "amorphous Ge₂As₃Se₅", "guest": "Sb", "charge": "+1", "method": "Plane-wave PAW DFT in our DFT code, at Γ, in fixed periodic cells with one added atom of the guest. Many starts were proposed by a learned potential, and r²SCAN found every structure here, with a cutoff of 330 eV, coarse grids and a held total spin. Energies are single points at those structures, with a free spin and the program's search for lower electronic states, in r²SCAN, r²SCAN+rVV10 and PBEsol at 570 eV, and in HSE06 and DD-PBE0 at 510 eV. (The cutoffs are smooth, and the program's warnings quote their upper ends, 10% higher.) Another method may prefer another site, spin or path than r²SCAN's. DD-PBE0 is PBE0 with 1/ε∞ of exact exchange, here 0.14. A full shell with a wide gap was tested for a magnetic state only in r²SCAN. There is no spin–orbit coupling, and no thermal or zero-point term. A cell's highest filled and lowest empty Kohn–Sham levels are given where they lie at the guest, shifted for its images, which can put them outside the gap.", "cells": "The film is modelled by 6 periodic cells, with no surface, which were chosen from 10 for a low energy and a wide gap. First a learned NEP potential quenched them from the melt at a median rate of about 0.5 K/ps under 0.3 GPa, and the learned PET-MAD-S 1.6 annealed those. r²SCAN, in an earlier build of our DFT code, then aged each by keeping whichever of over 100 local disturbances lowered it, and r²SCAN+rVV10 relaxed it to zero stress. This record uses 2 of them.", "check_against_measurements": "This film and charge haven't been checked. In the method's main check, which it missed, singly charged ions' barriers in SiO₂ and As₂Se₃ were about a quarter too low. Six looser comparisons were from 56% too low to 31% too high, and four disputed or doubtful measurements were missed by factors of 2 to 9.", "known_errors": "Cells' barriers scatter by a median 21% of their mean. A missed chain leaves a barrier too high, and a missed site too low. Searched twice as hard from another seed, 11 barriers under 2.8 eV moved by a mean of 7% (37% at worst). Higher ones are usually too high: 11 moved by a mean of 12% (39% at worst), mostly downwards. The RPA, at r²SCAN's structures, differed from 113 full shells' barriers by a mean of 4%, and VASP's r²SCAN from 14 barriers by 1%. In cells four times as large, 9 barriers at charge +1 moved by a mean of 1.4%, and 3 other saddles weren't found again. Real films have rarer and deeper traps, and other defects, than a few small cells do.", "film_alone": {"atoms_in_a_cell": {"As": 30, "Ge": 20, "Se": 50}, "density_g_per_cm3": 4.48, "r²SCAN_permittivity_at_Γ_as_a_median_of_three_cells": {"static": 9.21, "optical": 6.99}, "gap_at_Γ_eV": {"r²SCAN": 1.32, "r²SCAN+rVV10": 1.31, "PBEsol": 1.06, "HSE06": 1.78, "DD-PBE0": 1.85}, "flaws_summed_over_these_cells": {"As with 4 bonds": 1, "Ge with 3 bonds": 2, "Ge with 2 bonds": 2, "Se with 3 bonds": 3, "Se with 1 bonds": 2}}, "definitions": "A cell's barrier is the highest top on the lowest chain of hops found that takes the guest from its lowest site to a site at least 10 Å away, and counts from the lowest site. The search, in r²SCAN, pulled the guest from the low sites in many directions, ran elastic bands between some of them, converged the saddles that mattered, and relaxed to both sides of each. The other methods were run only at the first site and r²SCAN's one or two highest tops, so they can miss their own highest. It's that atom's own barrier, with no field and no other defect. The charge is the whole cell's, and the barrier has no correction for its images. The film's strain energy is that of its atoms as they stand, with the guest taken away, over the untouched film. Its lasting change compares the last site with the first, each emptied and relaxed. Two of the film's atoms count as bonded up to 0.33 Å over their covalent radii's sum, unless both are Si, Ge, B or P and they share two or more N, O or C neighbours. A bond is listed as broken or made only if their distance also changes by over 0.5 Å, and a metal's contacts with metals, Si or Ge aren't listed.", "this_charge's_mean_energy_over_the_stablest_at_mid-gap_eV": {"r²SCAN": 0.37, "HSE06": 0.28}, "mean_barrier_eV": {"r²SCAN": 2.17, "r²SCAN+rVV10": 2.14, "PBEsol": 1.73, "HSE06": 2.33, "DD-PBE0": 2.08}, "methods_spread_percent_of_r²SCAN's": 28, "methods_agree_on_the_cells'_order": true, "rates": {"about": "log₁₀ of the rate a second of such a move, from each method's mean barrier, with an assumed prefactor of 10¹³ a second, no field, and the film and the charge unchanged. An error of 0.2 eV is 1.5 powers of ten at 400 °C.", "100 °C": {"r²SCAN": -16.3, "r²SCAN+rVV10": -15.9, "PBEsol": -10.4, "HSE06": -18.5, "DD-PBE0": -15.1, "r²SCAN's_slowest_and_fastest_cells": [-19.1, -13.5]}, "400 °C": {"r²SCAN": -3.2, "r²SCAN+rVV10": -3.0, "PBEsol": 0.0, "HSE06": -4.4, "DD-PBE0": -2.6, "r²SCAN's_slowest_and_fastest_cells": [-4.8, -1.7]}}, "by_cell": {"cell 1": {"search": "91 pulls and 5 bands met 92 sites and 12 converged saddles, in 7,089 force calls, of which the last 4,197 gained little or nothing.", "barrier_eV": {"r²SCAN": 1.96, "r²SCAN+rVV10": 1.94, "PBEsol": 1.64, "HSE06": 2.06, "DD-PBE0": 1.91}, "r²SCAN": {"lowest_site": {"film's_bonds_changed": {"broken": {"Ge–Se": 1}, "made": {"As–Se": 1}}, "neighbours_Å": "Se 2.58, Ge 2.70, As 2.70, Se 3.17", "guest's_Bader_charge_e": 0.65, "cell's_moment_μB": 0, "film's_strain_energy_eV": 2.28, "atoms_within_3.6_Å_of_the_guest_xyz": "Se -2.14 -1.34 0.53; Ge 0.75 0.64 2.52; As 1.39 -2.28 -0.41; Se 3.01 0.89 -0.44"}, "highest_top": {"distance_from_the_lowest_site_Å": 1.6, "film's_bonds_changed_since_then": {"broken": {"As–Se": 1}, "made": {"Ge–Se": 1}}, "neighbours_Å": "Se 2.62, Ge 2.72, Se 2.76", "guest's_Bader_charge_e": 0.73, "cell's_moment_μB": 0, "film's_strain_energy_eV": 1.2, "atoms_within_3.6_Å_of_the_guest_xyz": "Se 2.49 -0.66 -0.48; Ge -0.23 -1.16 2.45; Se -0.60 1.50 2.24; Se -2.02 -2.42 1.09; Se -1.75 2.68 -1.09; Se -1.73 -0.65 -2.84"}, "hops": [{"top_eV": 1.96, "neighbours_at_the_top_Å": "Se 2.62, Ge 2.72, Se 2.76", "next_site_eV": 0.6, "neighbours_there_Å": "Se 2.58, Se 2.61, Se 2.86, Se 2.96", "guest_moves_Å": 6.5, "film's_largest_move_Å": 1.6, "lesser_sites_passed": 4}, {"top_eV": 1.9, "neighbours_at_the_top_Å": "Se 2.61, Se 2.65, Se 2.91, As 3.06", "next_site_eV": 0.77, "neighbours_there_Å": "Se 2.57, Se 2.65, As 2.70", "guest_moves_Å": 1.4, "film's_largest_move_Å": 1.2}, {"top_eV": 1.89, "neighbours_at_the_top_Å": "Se 2.50, As 2.68, Se 2.81, Se 3.05", "next_site_eV": 1.15, "neighbours_there_Å": "Se 2.54, As 2.62, Se 2.66", "guest_moves_Å": 2.6, "film's_largest_move_Å": 1.3}, {"top_eV": 1.49, "top_is": "the highest point of a pull or a band, as no saddle converged", "neighbours_at_the_top_Å": "Se 2.54, As 2.70, Se 2.85, Se 3.14", "next_site_eV": 1.36, "neighbours_there_Å": "Se 2.52, As 2.71, Se 2.99", "guest_moves_Å": 1.3, "film's_largest_move_Å": 1.9}], "film's_bonds_changed_at_the_end": {"broken": {"As–Se": 2}, "made": {"As–As": 1, "Ge–Se": 1}}, "lasting_change_in_the_film_eV": 0.6}}, "cell 2": {"search": "91 pulls and 3 bands met 105 sites and 11 converged saddles, in 7,115 force calls, of which the last 4,122 gained little or nothing.", "barrier_eV": {"r²SCAN+rVV10": 2.35, "PBEsol": 1.81, "HSE06": 2.59, "DD-PBE0": 2.25}, "r²SCAN": {"lowest_site": {"film's_bonds_changed": {"broken": {"As–Se": 3, "As–As": 1, "Ge–Se": 2}, "made": {"As–Ge": 2, "As–Se": 2, "Ge–Se": 1}}, "neighbours_Å": "Se 2.61, Se 2.61, As 2.73", "guest's_Bader_charge_e": 0.83, "cell's_moment_μB": 0, "film's_strain_energy_eV": 2.39, "atoms_within_3.6_Å_of_the_guest_xyz": "Se -0.86 -2.39 0.59; Se 2.19 -0.96 1.04; As -0.78 1.43 2.19; Se -3.16 0.40 -0.08; As -0.35 -1.49 -2.98"}, "highest_top": {"distance_from_the_lowest_site_Å": 4.2, "film's_bonds_changed_since_then": {"broken": {"As–Ge": 2, "As–Se": 1}, "made": {"As–Se": 2, "As–As": 1}}, "neighbours_Å": "As 2.65, Se 2.72, Se 2.84, Se 3.06", "guest's_Bader_charge_e": 0.8, "cell's_moment_μB": 0, "film's_strain_energy_eV": 2.44, "atoms_within_3.6_Å_of_the_guest_xyz": "As -0.33 -2.59 -0.48; Se 1.88 -1.81 0.80; Se 0.77 -1.46 -2.31; Se -0.56 0.10 3.01; Se -1.99 0.88 -2.34"}, "hops": [{"top_eV": 1.69, "neighbours_at_the_top_Å": "Se 2.46, Se 2.96, Se 3.08", "next_site_eV": 0.51, "neighbours_there_Å": "Se 2.51, Se 2.71, As 2.83, Se 3.15", "guest_moves_Å": 1.7, "film's_largest_move_Å": 1.6, "lesser_sites_passed": 1}, {"top_eV": 0.82, "top_is": "the highest point of a pull or a band, as no saddle converged", "neighbours_at_the_top_Å": "Se 2.51, Se 2.65", "next_site_eV": 0.63, "neighbours_there_Å": "Se 2.53, Se 2.63, Se 2.81", "guest_moves_Å": 1.2, "film's_largest_move_Å": 0.8}, {"neighbours_at_the_top_Å": "As 2.65, Se 2.72, Se 2.84, Se 3.06", "next_site_eV": 1.14, "neighbours_there_Å": "Se 2.60, Se 2.67, As 2.82", "guest_moves_Å": 5.0, "film's_largest_move_Å": 3.0, "lesser_sites_passed": 4}, {"top_eV": 1.93, "neighbours_at_the_top_Å": "Se 2.72, Se 2.85, As 2.88, As 2.91, Se 2.92, Se 3.08", "next_site_eV": 1.31, "neighbours_there_Å": "Se 2.70, As 2.77, Se 2.82, As 2.88, Se 2.90, Se 3.02", "guest_moves_Å": 3.4, "film's_largest_move_Å": 2.3, "lesser_sites_passed": 1}, {"top_eV": 2.25, "neighbours_at_the_top_Å": "Se 2.58, Se 2.84, Se 3.02, As 3.07, As 3.08", "next_site_eV": 1.47, "neighbours_there_Å": "Se 2.60, Se 2.77, Se 2.88, Se 2.92, Se 2.98", "guest_moves_Å": 3.5, "film's_largest_move_Å": 0.6, "lesser_sites_passed": 1}], "film's_bonds_changed_at_the_end": {"broken": {"As–Ge": 2, "As–Se": 3, "Ge–Se": 1}, "made": {"As–Se": 4, "As–As": 1, "Ge–Se": 1}}, "lasting_change_in_the_film_eV": 0.56}}}, "doubts": ["Some of these results are doubtful; see the notes after them."], "notes_on_the_results": {"doubts": ["At the lowest site in cell 1, the guest binds to or undoes a flaw of the cell's own (Se with 1 bonds), which may hold some of the charge, and may be rarer in a real film.", "In cell 1 the guest leaves the film damaged, so a lower way probably exists, which may be a collective one.", "At the highest top in cell 2, in r²SCAN, r²SCAN+rVV10, PBEsol, HSE06 and DD-PBE0, a hole lies in the film, or in a new bond between its anions.", "At the lowest site in cell 2, the guest binds to or undoes a flaw of the cell's own (Ge with 3 bonds, Se with 1 bonds, Se with 3 bonds), which may hold some of the charge, and may be rarer in a real film.", "In cell 2 the guest leaves the film damaged, so a lower way probably exists, which may be a collective one."]}, "run_times": ["further relaxations at one charge, in r²SCAN at the searches' cutoff, in our DFT code, 2 runs (101 atoms): 184 to 202 s each on one H100.", "a stretch of the search for hops, in r²SCAN at the searches' cutoff, in our DFT code, 2 runs (101 atoms): 843 to 873 s each on one H100.", "single points in r²SCAN, with the search for lower states, in our DFT code, 8 runs (100 to 101 atoms): 316 to 3,762 s each on 8 vCPUs (AMD EPYC 9755).", "single points in r²SCAN, then r²SCAN+rVV10, then PBEsol, with the search for lower states, in our DFT code, 6 runs (101 atoms): 415 to 597 s each on 8 vCPUs (AMD EPYC 9755).", "single points in HSE06, then DD-PBE0, with the search for lower states, in our DFT code, 6 runs (101 atoms): 45 to 59 s each on one H100.", "relaxations of the film with the guest taken out, in r²SCAN at the searches' cutoff, in our DFT code, 2 runs (100 atoms): 1,179 to 1,352 s each on 4 vCPUs (AMD EPYC 9755)."]}